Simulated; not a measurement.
{"formula": "C6H5O7PSSn2", "space_group": "P-1", "property": "band gap under pressure", "method": {"name": "r²SCAN+rVV10, from cells of slightly less and more volume with the shape and atoms relaxed, at 0 K", "program": "dft", "known_error": "In our tests of r²SCAN on nine mostly stiff crystals without moments, the gap's dE/d ln V was on average 1.0 eV from the measured one and its dE/dP 7 meV per GPa, though a soft crystal's error per GPa can be many times that."}, "notes": ["Its molecules, chains or layers are only weakly bound to one another, so the modulus, and any slope per GPa, is rough.", "The slopes leave out spin–orbit coupling, which can change them.", "The remaining notes are on the crystal's structure and ground state.", "The gap in r²SCAN+rVV10 is typically 20 to 30% too narrow, by our tests."], "values": {"gap_slope_with_pressure_meV_per_GPa": -230, "gap_slope_with_log_volume_eV": 3.44, "least_direct_gap_slope_with_log_volume_eV": 2.75, "hydrostatic_bulk_modulus_GPa": 15.0}, "structure": {"cell": {"a": 6.904, "b": 8.318, "c": 9.978, "alpha": 81.28, "beta": 87.04, "gamma": 75.29}, "sites": [["Sn", "2i", 0.1385, 0.1167, 0.3516], ["Sn", "2i", 0.3127, 0.3425, 0.5777], ["H", "2i", 0.0566, 0.6998, 0.4522], ["H", "2i", 0.1578, 0.8957, 0.1313], ["H", "2i", 0.2683, 0.4335, 0.9655], ["H", "2i", 0.2554, 0.0392, 0.9113], ["H", "2i", 0.3757, 0.5744, 0.7479], ["C", "2i", 0.2046, 0.6576, 0.0593], ["C", "2i", 0.2036, 0.8267, 0.0464], ["C", "2i", 0.2664, 0.5654, 0.9531], ["C", "2i", 0.2589, 0.9067, 0.9238], ["C", "2i", 0.3168, 0.8165, 0.8147], ["C", "2i", 0.3239, 0.6457, 0.831], ["P", "2i", 0.3756, 0.9223, 0.6532], ["O", "2i", 0.0586, 0.2973, 0.4867], ["O", "2i", 0.0901, 0.3476, 0.7706], ["O", "2i", 0.1461, 0.3858, 0.1981], ["O", "2i", 0.2112, 0.9316, 0.5522], ["O", "2i", 0.2428, 0.5871, 0.3222], ["O", "2i", 0.3995, 0.0917, 0.6803], ["O", "2i", 0.4218, 0.1812, 0.3972], ["S", "2i", 0.1221, 0.5612, 0.2146]], "relaxed_in": "r²SCAN+rVV10", "starting_structure": "a measured one from the Crystallography Open Database"}, "ground_state": {"method": "r²SCAN+rVV10", "program": "dft", "energy_above_hull_meV_per_atom": 237, "band_gap_eV": 3.46, "band_gap_with_spin_orbit_eV": 3.46, "magnetic_order": "none"}, "notes_on_the_results": {"notes": ["With 2% less and more volume (steps of 0.02 in ln V), and the shape and atoms relaxed, the pressure changes by +0.32 and −0.28 GPa, which is a bulk modulus of 15.0 GPa. Each 1% of volume changes a by 0.37%, b by 0.84% and c by −0.01%, and the angles too.", "The r²SCAN+rVV10 gap changes by −70 meV when squeezed and by +67 meV when stretched, so dE/d ln V is 3.44 eV and dE/dP is −230.0 meV per GPa.", "The least direct gap changes by −56 meV when squeezed and by +54 meV when stretched, so its dE/d ln V is 2.75 eV and its dE/dP is −183.4 meV per GPa."]}, "run_times": {"this_property": ["r²SCAN+rVV10 relaxation in a fixed cell, 11 runs (44 atoms, 80 k-points): from 28 s (1 step) to 2.2 min (9 steps) on 16 vCPUs (AMD EPYC), summing to 13 min.", "r²SCAN+rVV10 single point with band energies, 3 runs (44 atoms, 18 k-points): from 16 s (bands at 36 k-points) to 23 s (bands at 37 k-points) on 16 vCPUs (AMD EPYC), summing to 57 s.", "Together these used 3.7 vCPU-hours."]}}